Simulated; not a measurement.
{"formula": "CrNi2Si3", "space_group": "Pmc2_1", "property": "plasma frequency and Fermi velocity", "method": {"name": "r²SCAN", "program": "The DFT code and BoltzTraP2 26.3.1", "known_error": "In our tests on 28 metals, its plasma frequencies missed the measured ones by 13% in the median and were mostly too high, most of all in the magnets Fe and FeSn, at 1.7 and 2.6 times the measured."}, "notes": ["BoltzTraP2 interpolated the bands from 256 irreducible k-points. The sums over the Fermi surface are at 300 K, without spin–orbit coupling. The plasma frequency is Drude's, unscreened. All electrons are taken to have one mean free path λ, which isn't calculated. Correlations that make electrons heavier are left out.", "The remaining notes are on the crystal's structure and ground state.", "r²SCAN puts the magnetic metals Cr, Fe and Co too low in energy beside many of their compounds, so one that has been made can seem unstable, most of all where that element is among its competing phases."], "structure": {"cell": {"a": 3.33, "b": 8.426, "c": 5.096}, "sites": [["Cr", "2a", 0, 0.1041, 0], ["Ni", "2a", 0, 0.2145, 0.4982], ["Ni", "2b", 0.5, 0.4603, 0.5192], ["Si", "2a", 0, 0.3824, 0.8387], ["Si", "2b", 0.5, 0.0684, 0.6731], ["Si", "2b", 0.5, 0.2776, 0.1891]], "relaxed_in": "r²SCAN", "starting_structure": "a guess, made by putting other elements into a known structure and scaling its cell"}, "values": {"plasma_frequency_eV": 3.35, "rms_fermi_velocity_1e5_m_per_s": 4.7, "resistivity_times_mean_free_path_1e-16_ohm_m2": 21.6, "lowest_plasma_frequency_eV": 1.82, "highest_plasma_frequency_eV": 3.96, "resistivity_times_mean_free_path_along_best_axis_1e-16_ohm_m2": 14.9, "resistivity_times_mean_free_path_along_worst_axis_1e-16_ohm_m2": 72.4}, "ground_state": {"method": "r²SCAN", "program": "dft", "energy_above_hull_meV_per_atom": 58, "magnetic_order": "none"}, "notes_on_the_results": {"notes": ["The plasma frequency is 3.96 eV along a, 3.84 along c and 1.82 along b, with a root mean square of 3.35. On their own k-mesh, these sums have 0.23 states per eV and atom at the Fermi level.", "The resistivity times λ is 14.9 × 10⁻¹⁶ Ω m² along c, 17.3 along a and 72.4 along b, with a harmonic mean of 21.6."]}, "run_times": {"this_property": ["r²SCAN single point with band energies, 3 runs (12 atoms, 288 k-points): from 13 s (bands at 100 k-points) to 24 s (bands at 320 k-points) on 16 vCPUs (AMD EPYC), summing to 55 s.", "BoltzTraP2, band interpolation and Boltzmann transport, 2 runs (12 atoms, 4 bands): 3 s (100 irreducible k-points) and 4 s (256 irreducible k-points) on 4 vCPUs (AMD EPYC).", "Together these used 15 vCPU-minutes."]}}